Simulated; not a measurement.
{"formula": "Ti3MnFe4", "space_group": "P4/mmm", "property": "electric field gradients and quadrupole couplings", "method": {"name": "r²SCAN", "program": "dft", "known_error": "In our tests on 74 crystals, none a known magnet or with a U, 83 quadrupole couplings lay typically 10% from the measured ones, but small ones can be far off, and in four salts with nearly degenerate d orbitals Fe's Mössbauer splittings were mostly 1.6 to 3 times too large."}, "notes": ["The gradients are for atoms at rest. Vzz is the tensor's principal value of largest size. A coupling is the size of eQVzz/h, for the isotope's tabulated quadrupole moment Q (Stone, IAEA, INDC(NDS)-0833, 2021). A site's number counts its element's sites in the structure's order.", "The gradients are those of the magnetic state, whose order, uneven filling of the orbitals or slight distortion can give a site a gradient or an asymmetry that the structure's symmetry forbids. Where it makes a site's atoms differ, the largest is given. An NQR line leaves out the hyperfine field of that order, which would split it.", "The remaining notes are on the crystal's structure and ground state.", "r²SCAN puts the magnetic metals Cr, Fe and Co too low in energy beside many of their compounds, so one that has been made can seem unstable, most of all where that element is among its competing phases.", "r²SCAN can give a metal moments that are too large, or that the real one lacks, and can choose the wrong order."], "caution": "The crystal's structure or ground state is in some doubt; see the notes after the results.", "structure": {"cell": {"a": 3.083, "c": 11.391}, "sites": [["Ti", "1a", 0, 0, 0], ["Ti", "2g", 0, 0, 0.2565], ["Mn", "1b", 0, 0, 0.5], ["Fe", "2h", 0.5, 0.5, 0.1292], ["Fe", "2h", 0.5, 0.5, 0.3857]], "relaxed_in": "r²SCAN", "starting_structure": "a calculated one from the Alexandria database"}, "values": {"sites": {"Ti1": {"Vzz_1e21_V_per_m2": 0.43, "asymmetry": 0.0, "isotope": "49Ti", "quadrupole_coupling_size_MHz": 2.56, "highest_NQR_line_MHz": 0.549}, "Ti2": {"Vzz_1e21_V_per_m2": 0.33, "asymmetry": 0.0, "isotope": "49Ti", "quadrupole_coupling_size_MHz": 1.98, "highest_NQR_line_MHz": 0.423}, "Mn": {"Vzz_1e21_V_per_m2": 3.87, "asymmetry": 0.0, "Vzz_axis": "along c (towards a neighbouring Ti)", "isotope": "55Mn", "quadrupole_coupling_size_MHz": 30.8, "highest_NQR_line_MHz": 9.25}, "Fe1": {"Vzz_1e21_V_per_m2": -0.79, "asymmetry": 0.0}, "Fe2": {"Vzz_1e21_V_per_m2": 0.92, "asymmetry": 0.0}}}, "ground_state": {"method": "r²SCAN", "program": "dft", "energy_above_hull_meV_per_atom": 108, "magnetic_order": "ferrimagnetic", "kind_of_order_is_decided_in_this_method": false}, "notes_on_the_results": {"notes": ["By Löwdin's projections, Mn's d orbitals hold 5.79 electrons, and dxy + dx²−y² − (dxz + dyz)/2 − dz² is +0.13, with z along the axis of Vzz. These counts move charge from anions to cations, so they compare only between sites with like neighbours, and to about 0.03 electron. A positive imbalance makes Vzz more positive, but uneven p orbitals, which aren't counted, often outweigh it.", "At Ti1, Ti2, Fe1 and Fe2, a coarser mesh of k-points may change the gradient by up to a quarter, or by 0.04 × 10²¹ V/m² where it is small.", "The remaining notes are on the crystal's structure and ground state.", "The magnetic order is undecided, since the lowest states are too close to rank with confidence."]}, "run_times": {"this_property": ["r²SCAN single point with electric field gradients, 2 runs (8 atoms, spin-polarised): 29 s (1,734 k-points) and 66 s (3,380 k-points) on 16 vCPUs (AMD EPYC).", "r²SCAN single point (8 atoms, 768 k-points, spin-polarised): 2.5 min on 4 vCPUs (Intel Xeon).", "Together these used 35 vCPU-minutes."]}}